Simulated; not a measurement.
{"formula": "LaRhSn", "space_group": "Pnma", "property": "plasma frequency and Fermi velocity", "method": {"name": "r²SCAN", "program": "The DFT code and BoltzTraP2 26.3.1", "known_error": "In our tests on 28 metals, its plasma frequencies missed the measured ones by 13% in the median and were mostly too high, most of all in the magnets Fe and FeSn, at 1.7 and 2.6 times the measured."}, "notes": ["BoltzTraP2 interpolated the bands from 6084 irreducible k-points. The sums over the Fermi surface are at 300 K, without spin–orbit coupling. The plasma frequency is Drude's, unscreened. All electrons are taken to have one mean free path λ, which isn't calculated. Correlations that make electrons heavier are left out."], "structure": {"cell": {"a": 7.364, "b": 4.796, "c": 7.898}, "sites": [["La", "4c", 0.0432, 0.25, 0.1764], ["Rh", "4c", 0.2722, 0.25, 0.9055], ["Sn", "4c", 0.1484, 0.25, 0.5767]], "relaxed_in": "r²SCAN", "starting_structure": "a calculated one from the Alexandria database"}, "values": {"plasma_frequency_eV": 2.63, "rms_fermi_velocity_1e5_m_per_s": 4.81, "resistivity_times_mean_free_path_1e-16_ohm_m2": 36.1, "lowest_plasma_frequency_eV": 2.3, "highest_plasma_frequency_eV": 3.14, "resistivity_times_mean_free_path_along_best_axis_1e-16_ohm_m2": 27.5, "resistivity_times_mean_free_path_along_worst_axis_1e-16_ohm_m2": 43.3}, "ground_state": {"method": "r²SCAN", "program": "dft", "energy_above_hull_meV_per_atom": 0, "magnetic_order": "none"}, "notes_on_the_results": {"notes": ["The plasma frequency is 3.14 eV along b, 2.36 along a and 2.30 along c, with a root mean square of 2.63. On their own k-mesh, these sums have 0.27 states per eV and atom at the Fermi level.", "The resistivity times λ is 27.5 × 10⁻¹⁶ Ω m² along b, 42.2 along c and 43.3 along a, with a harmonic mean of 36.1."]}, "run_times": {"this_property": ["r²SCAN single point with band energies, 16 runs (12 atoms, 168 k-points): from 14 s (bands at 60 k-points) to 69 s (bands at 1,217 k-points) on 16 vCPUs (AMD EPYC), summing to 12 min.", "BoltzTraP2, band interpolation and Boltzmann transport, 5 runs (12 atoms, 8 bands): from 3 s (60 irreducible k-points) to 27 s (2,268 irreducible k-points) on 4 vCPUs (Intel Xeon), summing to 43 s.", "BoltzTraP2, band interpolation and Boltzmann transport (12 atoms, 8 bands, 6,084 irreducible k-points): 3.3 min on 32 vCPUs (AMD EPYC).", "Together these used 5.0 vCPU-hours."]}}